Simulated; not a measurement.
{"formula": "SrY2Si3O10", "space_group": "P-1", "property": "point defect", "of": {"defect": "P on Si's site", "site": ["Si", "2i", 0.3791, 0.755, 0.6273]}, "method": {"name": "HSE06 supercell at one k-point, with the atoms held where r²SCAN left them after a search in PBEsol, and corrected for its size", "program": "VASP 6.6.1, with our DFT code for the band gap and the permittivities, and pydefect 0.10.1 for the correction"}, "notes": ["VASP then ran HSE06 on six of the defect's structures and on the perfect cell, with the atoms held. Those are the states that were stable in r²SCAN or might become so, and the hybrid hasn't tested any other charge. The valence-band top is the perfect cell's highest level, moved by r²SCAN's step from its k-point to the true top, and the gap of 6.8 eV is HSE06's by our DFT code.", "Only the nearest neighbours are listed, so longer bonds may be left out.", "The remaining notes are on the crystal's structure and ground state.", "The gap in r²SCAN is typically 20 to 30% too narrow, by our tests."], "caution": "Some of these results are doubtful; see the notes after them.", "values": {"host_band_gap_eV": 6.82, "stable_charges": null, "transition_levels": [{"charges": "+1/-1", "above_valence_band_eV": 5.36, "below_conduction_band_eV": 1.46}, {"charges": "-1/-3", "above_valence_band_eV": null, "below_conduction_band_eV": null}]}, "structure": {"cell": {"a": 6.763, "b": 6.901, "c": 9.281, "alpha": 72.31, "beta": 86.39, "gamma": 88.05}, "sites": [["Sr", "2i", 0.0977, 0.4057, 0.3179], ["Y", "2i", 0.3406, 0.237, 0.6903], ["Y", "2i", 0.3609, 0.7458, 0.9927], ["Si", "2i", 0.1651, 0.8583, 0.3319], ["Si", "2i", 0.1726, 0.2272, 0.0412], ["Si", "2i", 0.3791, 0.755, 0.6273], ["O", "2i", 0.0303, 0.2781, 0.618], ["O", "2i", 0.0329, 0.7088, 0.0371], ["O", "2i", 0.1153, 0.0855, 0.2195], ["O", "2i", 0.2397, 0.8859, 0.4883], ["O", "2i", 0.2698, 0.5445, 0.7169], ["O", "2i", 0.3184, 0.3994, 0.0656], ["O", "2i", 0.3226, 0.1029, 0.9546], ["O", "2i", 0.3308, 0.7427, 0.2506], ["O", "2i", 0.3862, 0.8945, 0.7404], ["O", "2i", 0.4116, 0.2929, 0.4482]], "relaxed_in": "r²SCAN", "starting_structure": "a measured one from the Crystallography Open Database"}, "ground_state": {"method": "r²SCAN", "program": "our DFT code", "energy_above_hull_meV_per_atom": 0, "magnetic_order": "none"}, "notes_on_the_results": {"notes": ["Charges from +1 to −3 were calculated, in a supercell of 64 atoms whose images lie 9.5 Å apart. There, at one mean-value k-point, away from Γ, VASP relaxed 22 defect structures with PBEsol, and then, with r²SCAN, the best at each charge that the defect held. A relaxation stops, often at its first step in the second functional, once it is predicted to gain under 4 meV more in the first or 8 meV in the second, and that gain is counted. One that runs out of steps may have up to 50 meV left. The size correction (after Kumagai and Oba) uses a static permittivity of 8.7 to 11.2 by axis. Of three sites it is on the one that is lowest at a charge of +1, by 0.22 and 0.57 eV in PBEsol. Its other charges were started only there, and on another site its levels may differ.", "The study in r²SCAN has these doubts. At a charge of −3, but for the move of the conduction-band bottom to HSE06's, electrons are bound hardly more deeply than in the perfect crystal, if at all, and may lie on the host. So that charge isn't counted. Whether a charge more negative than −1 is stable isn't known, since that turns on an energy that this method can't give. The hybrid ran only on its structures, so a level beside a charge of −3 isn't settled here either.", "As the Fermi level rises through the gap, the defect's charge seems to go from +1 to −1, then −3. (+1/−1) lies 5.36 eV above the valence-band top and 1.46 eV below the conduction-band bottom. It takes more than one electron at once (negative U), and there the charge 0 lies 1.23 eV higher. (−1/−3) isn't settled, and came out 6.45 eV above the valence-band top and 0.37 eV below the conduction-band bottom. It takes more than one electron at once (negative U), and there the charge −2 lies 0.41 eV higher.", "Counting from the valence-band top, the study from r²SCAN's energies, in the same gap, has (+1/−1) at 5.23 eV; (−1/−3) at 6.35 eV. Not all of that study's levels are settled.", "At a charge of +1, it has 4 O at 1.52 to 1.58 Å, where Si had 4 O at 1.61 to 1.66 Å. At a charge of −1, it has 3 O at 1.59 to 1.62 Å, where Si had 4 O at 1.61 to 1.66 Å (of which 1 O is now 2.67 Å away), and lies 0.5 Å off the site, and one O atom has moved 1.1 Å off its site. At a charge of −3, it has 2 O at 1.65 to 1.72 Å, where Si had 4 O at 1.61 to 1.66 Å (of which 2 O are now 2.48 to 3.03 Å away), and lies 0.6 Å off the site, and one O atom has moved 1.5 Å away from the defect's site.", "At a charge of −3 at least one starting structure didn't settle, or rearranged the whole cell, and is left out.", "HSE06 often makes so wide a gap too narrow, by a few tenths of an eV or, in the widest, by over 2 eV, so levels may lie further from one edge or both than is given, and one just inside the true gap may be missed."], "on_the_method": {"known_error": "Twenty donors' levels were 0.13 eV from measured ones on average, but the eight deeper than 0.1 eV were 0.3 off and the worst 1.2."}}, "run_times": {"this_property": ["Our DFT code, r²SCAN single point (32 atoms, 24 k-points): 6 s on 16 vCPUs (AMD EPYC).", "Our DFT code, HSE06 single point with band energies (32 atoms, 18 k-points, bands at 1 k-point): 2.8 min on 16 vCPUs (AMD EPYC).", "Our DFT code, r²SCAN single point with band energies (32 atoms, 54 k-points, bands at 4 k-points): 13 s on 16 vCPUs (Intel Xeon).", "Our DFT code, r²SCAN DFPT Γ-point phonons, permittivity and Born charges with their ground state (32 atoms, 24 k-points, further k-points of its own for the field's response): 86 s on 16 vCPUs (AMD EPYC).", "pydefect, finite-size charge corrections, 33 runs: 2 to 4 s each on 4 vCPUs, summing to 80 s.", "Its runs, timed or not, include those on the perfect crystal, and the semilocal search for the defect's structures."]}}